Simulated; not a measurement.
{"formula": "Ag6GeO4(SO4)", "space_group": "I4_1/amd", "property": "surface energy and work function", "of": {"face": "(1 0 1)", "termination": "half a plane of Ag2O2, with 2 O at 0.52 Å beneath it as cut"}, "method": {"name": "r²SCAN on a slab", "program": "dft", "known_error": "In our r²SCAN tests, work functions were 0.2 eV too low on average and up to 0.7 (37 faces of 16 crystals), and five elements' mean surface energies within 21% of measurement; compounds' are untested."}, "notes": ["The surface stress is rough: in our test on one face of a metal, it went from 0.8 to 1.9 N/m with the mesh and the thickness.", "The cut leaves half of one plane on each side, and a face that ends in a whole plane can have very different values.", "The cut breaks 17.6 Ag–O (2.17 to 2.56 Å) and 4.4 Ag–Ag (2.93 to 3.01 Å) bonds per nm², for the two new faces together.", "The slab is bare and stoichiometric. A learned potential (PET-OMat) chose its cut and starting positions, from which r²SCAN relaxed it. A reconstruction may have been missed, and no other thickness was tried.", "The remaining notes are on the crystal's structure and ground state.", "r²SCAN puts Cu's and Ag's filled d levels too high, so such a compound's gap is typically 0.8 to 1.5 eV too narrow, and can close."], "caution": "Some of these results are doubtful; see the notes after them.", "values": {"surface_energy_J_per_m2": 0.49, "work_function_eV": null, "tensile_surface_stress_averaged_over_directions_N_per_m": 0.5, "outer_atoms_move_out_from_slab_middle_A": {"Ag": -0.7, "O": 0.19}}, "structure": {"origin_choice": 2, "cell": {"a": 6.981, "c": 18.301}, "sites": [["Ag", "8e", 0, 0.25, 0.1077], ["Ag", "16f", 0.2098, 0, 0], ["Ge", "4a", 0, 0.75, 0.125], ["S", "4b", 0, 0.25, 0.375], ["O", "16h", 0, 0.0412, 0.8209], ["O", "16h", 0, 0.0758, 0.4217]], "relaxed_in": "r²SCAN", "starting_structure": "a measured one from the Crystallography Open Database", "slab": {"atoms": 64, "thickness_A": 13.0, "surface_cell": {"a": 6.98, "b": 10.4, "gamma": 109.6}}}, "ground_state": {"method": "r²SCAN", "program": "dft", "energy_above_hull_meV_per_atom": 0, "magnetic_order": "none"}, "notes_on_the_results": {"notes": ["The crystal has next to no gap, but the slab has one of 0.31 eV, and its Fermi level is taken at the middle of that. So its levels are unreliable, and aren't given as values.", "Relaxing moves Ag atoms by up to 1.2 Å, so the values are of a face that has rearranged, and may no longer end as it was cut.", "Another cut of this face gives 0.56 J/m², as the mean of its two sides."]}, "run_times": {"this_property": ["The learned potential PET-OMat, first guess at the structure, which DFT may not use (32 atoms): 13 s on 4 vCPUs (AMD EPYC).", "The learned potential PET-OMat, screening and relaxations of candidate slabs, 4 runs: from 1.7 min (at most 112 atoms, 1 face) to 15 min (at most 175 atoms, 6 faces) on 16 vCPUs, summing to 26 min.", "r²SCAN relaxation in a fixed cell, 5 runs (cell with vacuum): from 97 s (64 atoms, 36 k-points, 5 steps) to 3.5 min (64 atoms, 36 k-points, 8 steps) on 16 vCPUs (AMD EPYC), summing to 14 min.", "r²SCAN single point, 9 runs: from 33 s (32 atoms, 8×8×8 k-mesh) to 3.2 min (64 atoms, 64 k-points, cell with vacuum) on 16 vCPUs (AMD EPYC), summing to 17 min.", "r²SCAN single point with band energies, 4 runs (cell with vacuum): from 2.5 min (64 atoms, 48 k-points, bands at 17 k-points) to 3.8 min (64 atoms, 64 k-points, bands at 15 k-points) on 16 vCPUs (AMD EPYC), summing to 12 min.", "Together these used 19 vCPU-hours.", "These runs were for 5 cuts of its faces together."]}}